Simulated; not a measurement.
{"formula": "Ba3RhIn", "space_group": "C2/m", "property": "Bader charges", "method": {"name": "r²SCAN, with Bader's analysis of the density", "program": "our DFT code", "known_error": "In our tests on over 100 crystals, our DFT code's and VASP's mean charges of an element differed by 0.01 e in the median, and by about 0.3 e at most, in perchlorates, where our DFT code's match a calculation with all the electrons."}, "notes": ["Sites are numbered by element in the order of the structure's list, and are given only where an element's atoms differ by 0.05 e or more.", "A Bader charge is not an oxidation state: in a salt it's usually smaller, and in an alloy it also counts how the atoms share the space.", "Our own script averages the atoms' charges, and gives any maximum of the density on a bond between two like atoms of a non-metal or metalloid to those atoms.", "Electrons between the atoms, as in an electride, count as an atom's unless the density has a maximum there."], "values": {"mean_charges_e": {"Ba": 1.01, "Rh": -1.63, "In": -1.41}, "charges_of_unlike_sites_e": {"Ba1": 0.98, "Ba2": 1.03, "Ba3": 1.02}, "mean_basin_volumes_Å3": {"Ba": 34.4, "Rh": 37.6, "In": 56.1}}, "structure": {"cell": {"a": 13.895, "b": 6.202, "c": 9.622, "beta": 108.16}, "sites": [["Ba", "4i", 0.0885, 0, 0.2181], ["Ba", "4i", 0.175, 0, 0.6526], ["Ba", "4i", 0.3702, 0, 0.0979], ["Rh", "4i", 0.1399, 0, 0.9408], ["In", "4i", 0.4127, 0, 0.5477]], "relaxed_in": "r²SCAN", "starting_structure": "a calculated one from the Alexandria database"}, "ground_state": {"method": "r²SCAN", "program": "our DFT code", "energy_above_hull_meV_per_atom": 39, "magnetic_order": "none"}, "run_times": {"this_property": ["Our DFT code, r²SCAN single point with Bader charges (10 atoms, 240 k-points): 12 s on 16 vCPUs (AMD EPYC)."]}}